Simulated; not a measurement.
{"series": "Ions by the loss of Br from HfCpₙBr2, in the gas", "what_changes": "the number of Cp ligands, n", "about": "These values are gathered from the members' own records, and the series may have further members that aren't given here. A pair of members is compared in the methods that have both. The methods disagree on it if two put it in opposite orders, each by more than any stated margin, and it's otherwise too close to tell if one is within that margin. Signs are counted likewise. A percentage is null where the mean size is within the margin. Agreement between methods doesn't show that they're right.", "quantities": [{"quantity": "the threshold at 0 K of dissociative attachment, with the electron on what is lost, in eV", "methods_and_checks": ["A threshold is the least energy that an electron has to bring for the parts at rest, with no barrier or resonance calculated, and a negative one means that the step gives out energy. Single points in PySCF, in a triple-zeta basis with diffuse functions (quadruple zeta for CCSD(T)), on ωB97X-D3(BJ) structures, with a shared spin–orbit shift and, unless the value is vertical, zero-point energy. A member may never have been made. Each ion has the lowest form that any start reached. Other isomers weren't searched for, and may lie lower. Thresholds of attachment aren't checked against measurements."], "members": [{"member": "e⁻ + HfBr2 → HfBr + Br⁻", "note": "In ωB97M-V, HfBr2 is a mixture of spins (⟨S²⟩ is 0.19, against 0.00 for a pure singlet), and no energy is corrected for that. In the reference determinant of B2GP-PLYP-D3(BJ), HfBr is a mixture of spins (⟨S²⟩ is 0.94, against 0.75 for a pure doublet), which makes B2GP-PLYP-D3(BJ) less sure.", "ωB97M-V": 1.3, "PBE0-D3(BJ)": 1.36, "r²SCAN-D4": 1.45, "B2GP-PLYP-D3(BJ)": 1.41, "CCSD(T)": 1.24}, {"member": "e⁻ + HfCpBr2 → HfCpBr + Br⁻", "note": "The methods disagree on the spin of HfCpBr: the triplet is lower in r²SCAN-D4, by up to 0.04 eV. The relaxed HfCpBr is taken as the singlet in every method. In ωB97M-V, HfCpBr is a mixture of spins (⟨S²⟩ is 0.48, against 0.00 for a pure singlet), and no energy is corrected for that.", "ωB97M-V": 1.21, "PBE0-D3(BJ)": 1.35, "r²SCAN-D4": 1.4, "B2GP-PLYP-D3(BJ)": 1.45, "CCSD(T)": 1.3}, {"member": "e⁻ + HfCp2Br2 → HfCp2Br + Br⁻", "ωB97M-V": 0.67, "PBE0-D3(BJ)": 0.66, "r²SCAN-D4": 0.6, "B2GP-PLYP-D3(BJ)": 0.86}], "agreement": {"margin": 0.05, "all methods": {"on_each_member's_sign": {"agree": 3, "disagree": 0}, "on_each_pair's_order": {"agree": 2, "disagree": 1}}, "PBE0-D3(BJ) against ωB97M-V": {"on_each_member's_sign": {"agree": 3, "disagree": 0}, "on_each_pair's_order": {"agree": 2, "disagree": 0, "too_close_to_tell": 1}, "mean_difference": 0.0633, "mean_absolute_difference_as_percent_of_the_mean_size": 6.6, "mean_absolute_difference_in_changes_between_members_as_percent_of_their_mean_size": 23.8}, "r²SCAN-D4 against ωB97M-V": {"on_each_member's_sign": {"agree": 3, "disagree": 0}, "on_each_pair's_order": {"agree": 2, "disagree": 0, "too_close_to_tell": 1}, "mean_difference": 0.09, "mean_absolute_difference_as_percent_of_the_mean_size": 12.9, "mean_absolute_difference_in_changes_between_members_as_percent_of_their_mean_size": 41.3}, "B2GP-PLYP-D3(BJ) against ωB97M-V": {"on_each_member's_sign": {"agree": 3, "disagree": 0}, "on_each_pair's_order": {"agree": 2, "disagree": 0, "too_close_to_tell": 1}, "mean_difference": 0.18, "mean_absolute_difference_as_percent_of_the_mean_size": 17.0, "mean_absolute_difference_in_changes_between_members_as_percent_of_their_mean_size": 20.6}, "CCSD(T) against ωB97M-V": {"on_each_member's_sign": {"agree": 2, "disagree": 0}, "on_each_pair's_order": {"agree": 0, "disagree": 1}, "mean_difference": 0.015, "mean_absolute_difference_as_percent_of_the_mean_size": 6.0, "mean_absolute_difference_in_changes_between_members_as_percent_of_their_mean_size": 166.7}}}, {"quantity": "the threshold at 0 K of dissociative ionisation, in eV", "methods_and_checks": ["A threshold is the least energy that an electron has to bring for the parts at rest, with no barrier or resonance calculated, and a negative one means that the step gives out energy. Single points in PySCF, in a triple-zeta basis with diffuse functions (quadruple zeta for CCSD(T)), on ωB97X-D3(BJ) structures, with a shared spin–orbit shift and, unless the value is vertical, zero-point energy. A member may never have been made. Each ion has the lowest form that any start reached. Other isomers weren't searched for, and may lie lower. The check that follows covers only the members that are marked as within it. On 16 measured thresholds of dissociative ionisation (of halomethanes, three hydrides and three carbonyls), ωB97M-V is off by a mean of 0.25 eV (2.1%), which passes the limit of 3% that was set beforehand, as do its trends."], "members": [{"member": "e⁻ + HfBr2 → HfBr⁺ + Br + 2 e⁻", "note": "In ωB97M-V, HfBr2 is a mixture of spins (⟨S²⟩ is 0.19, against 0.00 for a pure singlet), and no energy is corrected for that. In ωB97M-V, HfBr⁺ is a mixture of spins (⟨S²⟩ is 0.40, against 0.00 for a pure singlet), and no energy is corrected for that.", "ωB97M-V": 11.45, "PBE0-D3(BJ)": 11.46, "r²SCAN-D4": 11.53, "B2GP-PLYP-D3(BJ)": 11.53, "CCSD(T)": 11.51}, {"member": "e⁻ + HfCpBr2 → HfCpBr⁺ + Br + 2 e⁻", "ωB97M-V": 10.97, "PBE0-D3(BJ)": 11.0, "r²SCAN-D4": 11.13, "B2GP-PLYP-D3(BJ)": 11.1, "CCSD(T)": 11.08}, {"member": "e⁻ + HfCp2Br2 → HfCp2Br⁺ + Br + 2 e⁻", "ωB97M-V": 9.8, "PBE0-D3(BJ)": 9.84, "r²SCAN-D4": 9.93, "B2GP-PLYP-D3(BJ)": 9.96}], "agreement": {"margin": 0.05, "all methods": {"on_each_member's_sign": {"agree": 3, "disagree": 0}, "on_each_pair's_order": {"agree": 3, "disagree": 0}}, "PBE0-D3(BJ) against ωB97M-V": {"on_each_member's_sign": {"agree": 3, "disagree": 0}, "on_each_pair's_order": {"agree": 3, "disagree": 0}, "mean_difference": 0.0267, "mean_absolute_difference_as_percent_of_the_mean_size": 0.2, "mean_absolute_difference_in_changes_between_members_as_percent_of_their_mean_size": 1.8}, "r²SCAN-D4 against ωB97M-V": {"on_each_member's_sign": {"agree": 3, "disagree": 0}, "on_each_pair's_order": {"agree": 3, "disagree": 0}, "mean_difference": 0.123, "mean_absolute_difference_as_percent_of_the_mean_size": 1.1, "mean_absolute_difference_in_changes_between_members_as_percent_of_their_mean_size": 4.8}, "B2GP-PLYP-D3(BJ) against ωB97M-V": {"on_each_member's_sign": {"agree": 3, "disagree": 0}, "on_each_pair's_order": {"agree": 3, "disagree": 0}, "mean_difference": 0.123, "mean_absolute_difference_as_percent_of_the_mean_size": 1.1, "mean_absolute_difference_in_changes_between_members_as_percent_of_their_mean_size": 4.8}, "CCSD(T) against ωB97M-V": {"on_each_member's_sign": {"agree": 2, "disagree": 0}, "on_each_pair's_order": {"agree": 1, "disagree": 0}, "mean_difference": 0.085, "mean_absolute_difference_as_percent_of_the_mean_size": 0.8, "mean_absolute_difference_in_changes_between_members_as_percent_of_their_mean_size": 10.4}}}, {"quantity": "the threshold at 0 K of dissociative attachment, with the electron on what remains, in eV", "methods_and_checks": ["A threshold is the least energy that an electron has to bring for the parts at rest, with no barrier or resonance calculated, and a negative one means that the step gives out energy. Single points in PySCF, in a triple-zeta basis with diffuse functions (quadruple zeta for CCSD(T)), on ωB97X-D3(BJ) structures, with a shared spin–orbit shift and, unless the value is vertical, zero-point energy. A member may never have been made. Each ion has the lowest form that any start reached. Other isomers weren't searched for, and may lie lower. Thresholds of attachment aren't checked against measurements."], "members": [{"member": "e⁻ + HfBr2 → HfBr⁻ + Br", "note": "In ωB97M-V, HfBr2 is a mixture of spins (⟨S²⟩ is 0.19, against 0.00 for a pure singlet), and no energy is corrected for that.", "ωB97M-V": 3.98, "PBE0-D3(BJ)": 3.92, "r²SCAN-D4": 3.99, "B2GP-PLYP-D3(BJ)": 4.06, "CCSD(T)": 3.91}, {"member": "e⁻ + HfCpBr2 → HfCpBr⁻ + Br", "ωB97M-V": 3.78, "PBE0-D3(BJ)": 3.94, "r²SCAN-D4": 4.0, "B2GP-PLYP-D3(BJ)": 3.92, "CCSD(T)": 3.72}, {"member": "e⁻ + HfCp2Br2 → HfCp2Br⁻ + Br", "ωB97M-V": 3.45, "PBE0-D3(BJ)": 3.46, "r²SCAN-D4": 3.42, "B2GP-PLYP-D3(BJ)": 3.55}], "agreement": {"margin": 0.05, "all methods": {"on_each_member's_sign": {"agree": 3, "disagree": 0}, "on_each_pair's_order": {"agree": 2, "disagree": 0, "too_close_to_tell": 1}}, "PBE0-D3(BJ) against ωB97M-V": {"on_each_member's_sign": {"agree": 3, "disagree": 0}, "on_each_pair's_order": {"agree": 2, "disagree": 0, "too_close_to_tell": 1}, "mean_difference": 0.0367, "mean_absolute_difference_as_percent_of_the_mean_size": 2.1, "mean_absolute_difference_in_changes_between_members_as_percent_of_their_mean_size": 41.5}, "r²SCAN-D4 against ωB97M-V": {"on_each_member's_sign": {"agree": 3, "disagree": 0}, "on_each_pair's_order": {"agree": 2, "disagree": 0, "too_close_to_tell": 1}, "mean_difference": 0.0667, "mean_absolute_difference_as_percent_of_the_mean_size": 2.3, "mean_absolute_difference_in_changes_between_members_as_percent_of_their_mean_size": 47.2}, "B2GP-PLYP-D3(BJ) against ωB97M-V": {"on_each_member's_sign": {"agree": 3, "disagree": 0}, "on_each_pair's_order": {"agree": 3, "disagree": 0}, "mean_difference": 0.107, "mean_absolute_difference_as_percent_of_the_mean_size": 2.9, "mean_absolute_difference_in_changes_between_members_as_percent_of_their_mean_size": 11.3}, "CCSD(T) against ωB97M-V": {"on_each_member's_sign": {"agree": 2, "disagree": 0}, "on_each_pair's_order": {"agree": 1, "disagree": 0}, "mean_difference": -0.065, "mean_absolute_difference_as_percent_of_the_mean_size": 1.7, "mean_absolute_difference_in_changes_between_members_as_percent_of_their_mean_size": 5.0}}}]}